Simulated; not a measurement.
{"formula": "CdMnInBr5", "space_group": "C2/c", "property": "magnetic ordering temperature, exchange couplings and magnons", "method": {"name": "r²SCAN+U+rVV10 (U = 1.7 eV on Mn) fit to collinear orders' energies, with a classical Monte Carlo", "program": "The DFT code and UppASD 6.0.2", "known_error": "On oxides and fluorides with a U it was mostly too low, and came within a quarter of the measured ordering temperature for 7 of 9 in our first test but only 1 of 11 in a second, where it gave 0.1 to 2 times the measured one, and it was far too high for a ferromagnetic iodide."}, "notes": ["The couplings are from the energies of collinear orders, with the relaxed crystal held. 15 runs were made, in cells of up to 32 atoms. The k-meshes have 12 to 27 points.", "The magnons are from linear spin-wave theory without anisotropy.", "The Curie–Weiss temperature is much rougher than an ordering temperature, and can have the wrong sign where couplings compete.", "A coupling's neighbours are the number of such pairs that an atom of its first site has, on average.", "With the same couplings, quantum spins S would have mean-field and Curie–Weiss temperatures (S + 1)/S times as large as these classical ones.", "With a U the couplings and magnons may still be too strong. Classical spins order too low, which can hide that in the temperature.", "The remaining notes are on the crystal's structure and ground state.", "In our tests on five chlorides and bromides, the gap in r²SCAN with a U was up to 1.5 eV too narrow.", "r²SCAN+U+rVV10 can choose the wrong magnetic order, or give one to a crystal that really has none."], "caution": "Some of these results are doubtful; see the notes after them.", "structure": {"cell": {"a": 9.104, "b": 12.282, "c": 9.739, "beta": 111.13}, "sites": [["Cd", "4a", 0, 0, 0], ["Mn", "4e", 0, 0.3198, 0.25], ["In", "4e", 0, 0.6509, 0.25], ["Br", "4e", 0, 0.9112, 0.25], ["Br", "8f", 0.1278, 0.2039, 0.1134], ["Br", "8f", 0.1871, 0.4307, 0.458]], "relaxed_in": "r²SCAN+U+rVV10 (U = 1.7 eV on Mn)", "starting_structure": "a calculated one from the Alexandria database"}, "values": {"neel_temperature_K": 3.5, "mean_field_temperature_K": 4.6, "curie_weiss_temperature_K": -4.6, "model_keeps_the_order": true, "magnon_bandwidth_meV": 0.48, "fastest_magnon_speed_km_per_s": 0.34, "slowest_magnon_speed_km_per_s": 0.21, "mean_spins_with_what_they_induce_μB": {"Mn": 5.0}, "chief_couplings": [{"pair": "Mn–Mn", "distance_Å": 5.6, "neighbours": 2, "spins": "opposed", "J_meV": -0.19}, {"pair": "Mn–Mn", "distance_Å": 7.64, "neighbours": 4, "spins": "opposed", "J_meV": -0.17}, {"pair": "Mn–Mn", "distance_Å": 7.96, "neighbours": 2, "spins": "opposed", "J_meV": -0.07}]}, "ground_state": {"method": "r²SCAN+U+rVV10", "program": "dft", "energy_above_hull_meV_per_atom": 72, "magnetic_order": "antiferromagnetic"}, "notes_on_the_results": {"notes": ["They are fitted to E = −Σ J e·e over pairs of unit vectors, so a positive J favours parallel spins. There are 6 couplings, out to 9.2 Å, which take in those of longer bonds. Of the couplings, 3 are too small to tell from none, and taken as none. The fit misses the energies by 0.07 meV per spin, where those energies span 1.2 meV per spin. So large a misfit could hide weak couplings that matter, so the results are rough.", "All of one atom's couplings add up to: Mn +1.20 meV. In such a sum each counts as positive where it favours this order. In the model, parallel spins lie 1.2 meV per spin above this order, with the structure held.", "In the model this order is stable against every small turn, so no spiral, canting or other order lies lower."]}, "run_times": {"this_property": ["r²SCAN+U+rVV10 single point, 15 runs (spin-polarised): from 12 s (16 atoms, 3×3×3 k-mesh) to 31 s (32 atoms, 12 k-points) on 16 vCPUs, summing to 5.5 min.", "UppASD, classical Heisenberg Monte Carlo temperature scan with the model's ground state and spin waves (4 spins and 16 couplings per cell, supercells of some thousands of spins): 17 s on 16 vCPUs (Intel Xeon).", "Together these used 93 vCPU-minutes."]}}